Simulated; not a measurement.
{"formula": "PdZn2Al", "space_group": "P4/mmm", "property": "optical response and colour of a metal", "method": {"name": "r²SCAN", "program": "dft", "known_error": "In our tests on 21 metals, its reflectance near 633 nm missed the measured one by 4 percentage points in the median, but by 19 to 28 in copper, TiN and AuAl₂, and in an earlier test by 38 in VN."}, "notes": ["The spectrum is that of independent particles, without local fields or spin–orbit coupling. The free electrons' damping isn't calculated, but taken as 0.1 eV. The transitions between bands are smeared by 0.1 eV, and their lifetimes, which would smooth peaks and dips, are left out.", "A reflectance is a flat surface's at normal incidence, and the colour is that of its mirror reflection in daylight. They and ε are means over polarisations. The film is free-standing and has that mean ε, and the sunlight is AM1.5G. The sphere is far smaller than the wavelength, and a value for a range is a mean over photon energy.", "The lowest plasmon is taken as the first energy at which ε₁ rises through zero with an ε₂ under 2, or under 5 if that zero is sharp. The strongest peak of energy loss can lie far higher. Over 8 eV ε₁ often grazes zero, so the plasmon can be many eV wide, and another zero could have counted. Its energy hasn't been tested against measurement."], "values": {"unscreened_plasma_energy_of_free_electrons_eV": 8.05, "least_unscreened_plasma_energy_over_polarisations_eV": 7.82, "polarisation_of_plasmon_and_onset": "none, as they are those of the mean ε", "lowest_plasmon_eV": 15.12, "interband_onset_eV": null, "reflectance_percent": {"450 nm": 60, "550 nm": 67, "633 nm": 69, "650 nm": 69}, "permittivity_at_633_nm": {"ε1": -13, "ε2": 19}, "interband_ε2": {"0.5 eV": 28, "0.75 eV": 16, "1 eV": 10, "1.25 eV": 16, "1.5 eV": 23, "2 eV": 17, "3 eV": 9.6, "5 eV": 8.3}, "plasmonic_quality_−ε1/ε2_at_633_nm": 0.69, "colour_CIELAB": {"L*": 85, "a*": -1, "b*": 6, "C*": 6}, "sunlight_absorbed_by_an_opaque_piece_percent": 28, "daylight_through_a_10_nm_film_percent": 25, "width_of_hyperbolic_range_eV": 0.0, "absorption_of_a_small_sphere_in_water_um2_per_um3": {"400 to 700 nm": 18, "700 to 1350 nm": 4.1}, "mean_interband_ε2_from_800_to_2500_nm": 17}, "structure": {"cell": {"a": 3.777, "c": 3.949}, "sites": [["Pd", "1a", 0, 0, 0], ["Zn", "2e", 0, 0.5, 0.5], ["Al", "1c", 0.5, 0.5, 0]], "relaxed_in": "r²SCAN", "starting_structure": "a calculated one from the Alexandria database"}, "ground_state": {"method": "r²SCAN", "program": "dft", "energy_above_hull_meV_per_atom": 78, "magnetic_order": "none"}, "notes_on_the_results": {"notes": ["The free electrons' plasma energy is 8.05 eV (8.2 across c and 7.8 along c). With the transitions between bands, the lowest plasmon lies at 15.12 eV, where the mean ε₁ rises through zero and ε₂, with the free electrons' part, is 0.93.", "Up to 8 eV, the mean ε₂ of the transitions between bands has a local peak of 23 at 1.5 eV. It is already over 1 at 0.3 eV, the lowest energy that is looked at, so no onset is given. A clear window, in which it stays under 1 just above the plasmon, is looked for only where the plasmon lies under 5 eV.", "At 633 nm, depending on the polarisation, it reflects 70% across c and 66% along c, a contrast of 3 points by the unrounded values.", "The absorption of a small sphere of it in water has no strong, clear peak between 0.5 and 5 eV, but rises to 64 μm² per μm³ by 5 eV. The sphere's plasmon needs ε₁ near −3.5 and a small ε₂."]}, "run_times": {"this_property": ["r²SCAN single point with independent-particle optics (4 atoms, 1,008 k-points, 252-point k-mesh for the optics, 47 bands, k·p interpolation between the k-points): 30 s on 4 vCPUs (Intel Xeon)."]}}